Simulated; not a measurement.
{"formula": "Ba5Re3O15Cl", "space_group": "P6_3cm", "property": "point defect", "of": {"defect": "K on Ba's site", "site": ["Ba", "6c", 0.2632, 0, 0.2396]}, "method": {"name": "r²SCAN supercell at one k-point, searched from several starting structures in PBEsol, relaxed in VASP, given its energies by single points in our DFT code, corrected for its size, and set against HSE06's band edges", "program": "VASP 6.6.1 for the supercells' structures, with our DFT code for their energies, our DFT code for the band edges and the permittivity, and pydefect 0.10.1 for the correction", "known_error": "Twenty-four acceptors' levels were 0.26 eV from measured ones on average, and mostly too deep; formation energies were 0.5 eV off for Schottky and Frenkel pairs, nearly all in halides, and a like calculation of neutral oxygen vacancies was 0.8 eV off. All those tests but the oxygen vacancies' had VASP's energies for the supercells, and not our DFT code's. The cells weren't relaxed again in our DFT code, which would usually change the energies only slightly. A capture's relaxation and emission peak are more sensitive to that."}, "notes": ["The remaining notes are on the crystal's structure and ground state.", "The gap in r²SCAN is typically 20 to 30% too narrow, by our tests."], "caution": "Some of these results are doubtful; see the notes after them.", "structure": {"cell": {"a": 10.963, "c": 7.811}, "sites": [["Ba", "4b", "1/3", "2/3", 0], ["Ba", "6c", 0.2632, 0, 0.2396], ["Re", "6c", 0.3916, 0, 0.7946], ["O", "6c", 0.2965, 0, 0.6165], ["O", "12d", 0.1304, 0.5527, 0.2551], ["O", "12d", 0.1316, 0.3897, 0.9353], ["Cl", "2a", 0, 0, 0.4565]], "relaxed_in": "r²SCAN", "starting_structure": "a calculated one from the Materials Project"}, "values": {"host_band_gap_eV": 4.1, "stable_charges": null, "transition_levels": [{"charges": "+2/+1", "above_valence_band_eV": null, "below_conduction_band_eV": null}, {"charges": "+1/0", "above_valence_band_eV": null, "below_conduction_band_eV": null}, {"charges": "0/-1", "above_valence_band_eV": null, "below_conduction_band_eV": null}], "formation_energy_with_fermi_level_at_valence_band_top_eV": {"+2": null, "+1": null, "0": 1.95, "-1": 3.05}, "formation_energy_with_fermi_level_in_mid_gap_eV": 1.0, "growth_for_these_energies": {"favours_the_defect": "most", "chemical_potentials_from_elements_at_0_K_eV": {"K": -2.24, "Ba": -5.27}, "in_equilibrium_with": ["O₂ gas at 1000 K and 1 bar", "solid KCl from the Materials Project", "solid K₃ReO₅ (structure by analogy)", "solid KReO₄ from the Materials Project"]}, "unpaired_electrons": {"+2": 1, "+1": 0, "0": 1, "-1": 0}, "capture_of_a_carrier": {"charge_before": 0, "captures": "electron", "zero_phonon_line_eV": 3.0, "relaxation_energy_eV": null, "mean_phonon_energy_meV": null, "huang_rhys_factor": null, "classical_barrier_to_nonradiative_capture_eV": null, "emission_peak_if_radiative_eV": null, "emission_width_at_300_K_eV": null}}, "ground_state": {"method": "r²SCAN", "program": "our DFT code", "energy_above_hull_meV_per_atom": 0, "magnetic_order": "none"}, "notes_on_the_results": {"notes": ["Charges from +3 to −1 were calculated, in a supercell of 96 atoms whose images lie 11.0 Å apart. There, at one mean-value k-point, away from Γ, VASP relaxed 15 defect structures with PBEsol, and then, with r²SCAN, the best at each charge that the defect held. A relaxation stops, often at its first step in the second functional, once it is predicted to gain under 4 meV more in the first or 8 meV in the second, and that gain is counted. One that runs out of steps may have up to 50 meV left. The size correction (after Kumagai and Oba) uses a static permittivity of 10.9 to 12.0 by axis. Of two sites it is on the one that is lowest at a charge of −1, by 0.14 eV in PBEsol. Its other charges were started only there, and on another site its levels may differ.", "Aligned by the mean electrostatic potential, HSE06's valence-band top lies 0.75 eV below r²SCAN's, and its conduction-band bottom 0.34 eV above r²SCAN's, whose gap is 3.01 eV with the supercell's settings. These values leave out spin–orbit coupling, which narrows the ground state's gap by 0.03 eV. Unless it is said below, a deep level stays put while those edges move, so its depth changes by that edge's shift.", "The formation energies and levels are from single points in our DFT code with r²SCAN, at the same k-point, on the structures that VASP relaxed: the perfect cell's and the defect's at charges of +2, +1, 0 and −1. The elements' energies are our DFT code's too, as the chemical potentials are. The structures, the spins, the orbitals that decide which states count and the relaxation that follows a capture are VASP's. So are r²SCAN's own gap and band edges above, and the energy by which the perfect crystal traps a carrier, which therefore compares only roughly with the energies here.", "At a charge of −1, it has 9 O at 2.86 to 3.25 Å and 2 Cl at 3.44 to 3.68 Å, where Ba had 9 O at 2.76 to 3.23 Å and 2 Cl at 3.35 to 3.64 Å. At a charge of 0, with one unpaired electron and 89% of the atoms' spin on two O, it has 9 O at 2.85 to 3.18 Å and 2 Cl at 3.38 to 3.49 Å, where Ba had 9 O at 2.76 to 3.23 Å and 2 Cl at 3.35 to 3.64 Å. At a charge of +2, with one unpaired electron and 89% of the atoms' spin on two O, it has 9 O at 2.92 to 3.18 Å and 2 Cl at 3.19 to 3.36 Å, where Ba had 9 O at 2.76 to 3.23 Å and 2 Cl at 3.35 to 3.64 Å, and lies 0.4 Å off the site, and two O have formed a bond of 1.51 Å.", "At a charge of 0 the defect can capture an electron from the conduction-band bottom, which frees 3.00 eV. The energy that the atoms then give to phonons is too sensitive to the small forces that were left on the initial structure, so it isn't given, and nor is what follows from it. Any error in HSE06's gap passes into these energies. The electron is taken from its band's edge, though by this method it first traps itself in this crystal, by 0.84 eV, which would lower the zero-phonon line by as much.", "The closed shell at a charge of +1 came out unstable beside a stable open one, from whose structure it wasn't started. So a lower form or spin of it may have been missed, and its energy and levels aren't settled.", "Cl₂ and O₂ are taken as no richer than at 1000 K and 1 bar, and all else is at 0 K. With the Fermi level less than 1.05 eV below the conduction-band bottom its energy is below zero, so it would form until it had pushed the Fermi level back.", "The energy at a charge of +2 and the levels beside it aren't settled, since they turn on whether one of its orbitals shifts with a band edge from r²SCAN to HSE06. Its structure at a charge of +1 isn't described here, and may differ by bonds that are broken or made. Only the nearest neighbours are listed, so longer bonds may be left out. HSE06 often makes so wide a gap too narrow, by a few tenths of an eV or, in the widest, by over 2 eV, so levels may lie further from one edge or both than is given, and one just inside the true gap may be missed. The edges' error also passes into the formation energies of charged states, and of those with a shallow or localised carrier.", "With two or more holes, this defect may have a lower structure than the search found, since two O atoms can then bond, and not every pair was tried. So the values that this is likeliest to change aren't given, and the others are for the structures that were found."]}, "run_times": {"this_property": ["Our DFT code, r²SCAN single point (48 atoms, 3×3×3 k-mesh): 29 s on 4 vCPUs (AMD EPYC 9R45).", "Our DFT code, HSE06 single point with band energies (48 atoms, 12 k-points, bands at 1 k-point): 3.5 min on 32 vCPUs (Intel Xeon).", "Our DFT code, r²SCAN single point with band energies (48 atoms, 36 k-points, bands at 4 k-points): 27 s on 16 vCPUs (Intel Xeon).", "Our DFT code, r²SCAN DFPT Γ-point phonons, permittivity and Born charges with their ground state (48 atoms, 3×3×3 k-mesh, further k-points of its own for the field's response): 11 s on one H100 GPU.", "pydefect, finite-size charge corrections, 17 runs: 2 to 4 s each on 4 vCPUs (AMD EPYC), summing to 47 s.", "Our DFT code, r²SCAN single point, 5 runs (96 atoms, 1 k-point): from 31 s (charged cell) to 1.8 min (spin-polarised) on 4 vCPUs (Intel Xeon), summing to 5.1 min.", "Its runs, timed or not, include those on the perfect crystal, and any on an element, but not those behind its hull of competing phases."]}}